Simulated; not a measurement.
{"formula": "Ti6Rh5Cu", "space_group": "Immm", "property": "plasma frequency and Fermi velocity", "method": {"name": "r²SCAN", "program": "The DFT code and BoltzTraP2 26.3.1", "known_error": "In our tests on 28 metals, its plasma frequencies missed the measured ones by 13% in the median and were mostly too high, most of all in the magnets Fe and FeSn, at 1.7 and 2.6 times the measured."}, "notes": ["BoltzTraP2 interpolated the bands from 4968 irreducible k-points. The sums over the Fermi surface are at 300 K, without spin–orbit coupling. The plasma frequency is Drude's, unscreened. All electrons are taken to have one mean free path λ, which isn't calculated. Correlations that make electrons heavier are left out.", "These are the figures of the magnetic order that is given, and can change much with that order."], "caution": "The crystal's structure or ground state is in some doubt; see the notes after the results.", "structure": {"cell": {"a": 4.184, "b": 6.673, "c": 12.584}, "sites": [["Ti", "4g", 0, 0.2508, 0], ["Ti", "8l", 0, 0.2496, 0.3337], ["Rh", "2b", 0, 0.5, 0.5], ["Rh", "4i", 0, 0, 0.1684], ["Rh", "4j", 0.5, 0, 0.3369], ["Cu", "2c", 0.5, 0.5, 0]], "relaxed_in": "r²SCAN", "starting_structure": "a calculated one from the Alexandria database"}, "values": {"plasma_frequency_eV": 3.48, "rms_fermi_velocity_1e5_m_per_s": 2.64, "resistivity_times_mean_free_path_1e-16_ohm_m2": 12.6, "lowest_plasma_frequency_eV": 2.79, "highest_plasma_frequency_eV": 4.45, "resistivity_times_mean_free_path_along_best_axis_1e-16_ohm_m2": 8.32, "resistivity_times_mean_free_path_along_worst_axis_1e-16_ohm_m2": 19.3}, "ground_state": {"method": "r²SCAN", "program": "dft", "energy_above_hull_meV_per_atom": 40, "magnetic_order": "antiferromagnetic", "kind_of_order_is_decided_in_this_method": false}, "notes_on_the_results": {"notes": ["The plasma frequency is 4.45 eV along b, 2.95 along a and 2.79 along c, with a root mean square of 3.48. On their own k-mesh, these sums have 0.97 states per eV and atom at the Fermi level.", "The resistivity times λ is 8.32 × 10⁻¹⁶ Ω m² along b, 15.1 along a and 19.3 along c, with a harmonic mean of 12.6.", "The remaining notes are on the crystal's structure and ground state.", "The magnetic order is undecided, since the lowest states are too close to rank with confidence. Only some starts reach its moments, and DFT often gives such a metal moments that the real one lacks, so this one's may not be real."]}, "run_times": {"this_property": ["r²SCAN single point with band energies, 45 runs (24 atoms, 240 k-points, spin-polarised): from 72 s (bands at 50 k-points) to 2.8 min (bands at 249 k-points) on 16 vCPUs (AMD EPYC), summing to 92 min.", "BoltzTraP2, band interpolation and Boltzmann transport, 5 runs (24 atoms): from 7 s (38 bands, 50 irreducible k-points) to 37 s (40 bands, 1,856 irreducible k-points) on 4 vCPUs (AMD EPYC), summing to 75 s.", "BoltzTraP2, band interpolation and Boltzmann transport (24 atoms, 40 bands, 4,968 irreducible k-points): 2.1 min on 32 vCPUs (AMD EPYC).", "Together these used 26 vCPU-hours."]}}